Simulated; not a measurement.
{"material": "amorphous La₇₆Zr₂₄ oxide", "family": "amorphous high-κ oxides", "design": {"base": "La", "second": "Zr", "second_percent": 24, "third": null, "third_percent": 0, "fourth": null, "fourth_percent": 0, "nitrogen": 0}, "nominal_atomic_percent": {"La": 29.01, "O": 61.83, "Zr": 9.16}, "method": "One cell of this glass, which learned potentials quenched from the melt and DFT then relaxed. One cell's values scatter about the glass's. Springs kept the hot anions from pairing. So fast a quench leaves more disorder than a real glass has, and the composition may really crystallise or unmix. VASP then calculated the cells in r²SCAN+rVV10 at one k-point, without spin. A cell counts as relaxed if no force is over 0.15 eV/Å. A learned potential proposes how the ions follow a strain or a field, and directions in which it slides are pinned. That can leave one cell's modulus a fifth too high. The moduli are Voigt's averages, an upper bound. Neighbours are counted within 1.32 times the cation's usual distance to its three nearest anions, and their means are over the cations. The mean bond length averages each kind of bond's median. The formation energy is from the elements' crystals and molecules, whose runs had their own cutoff and k-meshes, with no correction. The electrons' responses are plain r²SCAN's. The spectrum is of independent electrons on a finer mesh, with the empty bands raised by HSE06's shift. Tauc's line is fitted where α is 30,000 to 200,000 per cm, and no gap is given where it ends well below the cells' lowest transitions. The index is at 633 nm, from ε∞ in a finite field, with that spectrum's dispersion.", "check_against_measurements": {"summary": "Against measurements on dense films and bulk glasses of oxides and oxynitrides, this method's mean error, and its root-mean-square error in a change, were: density 1% low and 5% (45 cases); Young's modulus 18% low and 21% (29 cases); index 1% high and 3% (34 cases); dielectric constant κ 3% low and 37% (76 cases); Tauc gap 13% low and 23% (31 cases, and 1 with no value). Over amorphous materials of all sorts, they were 1% high and 2% for 50 bond lengths, and 1% high and 13% for 53 coordination numbers. No formation energy or thermal conductivity was compared.", "properties": {"density": {"bar": "met", "least_change_taken_as_resolved": "12%"}, "Young's modulus": {"bar": "missed, with an error in a change of 21% (23% among films), against a bar of 11% and 64% for predicting no change", "least_change_taken_as_resolved": "26%"}, "refractive index": {"bar": "missed, with an error in a change of 4.1% among films, against a bar of 3.5% and 19% for predicting no change", "least_change_taken_as_resolved": "7%"}, "dielectric constant κ": {"bar": "missed, with an error in a change of 37% (45% among films), against a bar of 15% and 90% for predicting no change", "least_change_taken_as_resolved": "57%"}, "Tauc gap": {"bar": "missed, with an error in a change of 23%, against a bar of 9% and 39% for predicting no change", "least_change_taken_as_resolved": "26%"}, "mean bond length": {"bar": "missed, with an error in a change of 2.7% among films, against a bar of 2% and 22% for predicting no change", "least_change_taken_as_resolved": "4%"}, "mean coordination number": {"bar": "missed, with an error in a change of 13% (15% among films), against a bar of 10% and 69% for predicting no change", "least_change_taken_as_resolved": "17%"}}}, "known_limit": "In the comparison with measurements, five of nine films with much La or Zr had a calculated κ of 1.6 to 1.8 times the measured one, though two of LaLuO₃ had a third too little. So a rise in κ that comes from adding either may not be real.", "atoms_in_the_cell": {"La": 28, "O": 60, "Zr": 9}, "density_g_per_cm3": 5.877, "youngs_modulus_gpa": 87.156, "mean_coordination": 6.297, "mean_bond_length_angstrom": 2.371, "formation_energy_ev_per_atom": -3.705, "bulk_modulus_gpa": 78.141, "shear_modulus_gpa": 33.162, "failures": [], "structure_from_the_learned_potential": {"cubic_cell_side_angstrom": 11.699, "positions_angstrom": {"La": [[8.134, 11.508, 11.33], [0.605, 3.905, 8.507], [8.875, 11.263, 5.862], [5.223, 5.727, 6.658], [2.122, 8.885, 0.068], [2.151, 7.547, 7.827], [7.168, 3.054, 8.714], [9.353, 6.501, 9.631], [0.616, 10.864, 3.224], [4.588, 2.509, 0.608], [7.287, 7.577, 4.139], [10.476, 8.079, 5.933], [9.926, 3.267, 11.456], [4.009, 9.093, 4.614], [6.084, 11.546, 2.892], [4.479, 6.025, 10.359], [5.992, 8.71, 0.607], [10.214, 8.537, 1.17], [0.705, 0.453, 11.397], [1.314, 5.438, 11.642], [4.535, 5.704, 2.451], [3.733, 1.487, 5.263], [10.258, 4.995, 2.935], [1.942, 11.148, 7.648], [0.066, 1.944, 5.604], [5.505, 9.391, 7.919], [6.797, 3.154, 4.774], [1.586, 2.964, 2.467]], "O": [[4.069, 10.02, 11.683], [3.044, 4.282, 1.21], [1.711, 0.221, 5.235], [7.537, 4.567, 6.835], [2.168, 3.211, 4.752], [10.103, 6.269, 7.52], [6.355, 10.318, 10.132], [9.434, 6.183, 0.919], [5.731, 9.168, 3.0], [8.161, 9.711, 1.108], [10.445, 0.372, 4.291], [11.473, 2.134, 9.848], [10.156, 11.354, 9.999], [5.716, 4.519, 0.458], [0.884, 5.363, 3.352], [2.207, 7.138, 10.132], [5.789, 7.947, 5.897], [2.293, 9.142, 2.981], [5.941, 0.531, 0.53], [2.297, 2.047, 7.609], [4.977, 11.234, 4.918], [3.148, 6.581, 4.19], [5.066, 2.843, 6.69], [7.794, 0.998, 3.91], [1.14, 10.419, 9.807], [0.423, 9.116, 7.525], [10.524, 8.336, 10.429], [0.942, 7.104, 5.502], [10.051, 3.174, 7.741], [8.193, 1.087, 7.5], [3.289, 9.305, 6.871], [8.559, 1.824, 10.139], [2.728, 4.089, 9.806], [4.1, 11.136, 8.64], [5.261, 4.55, 8.727], [8.64, 9.251, 4.862], [9.122, 3.359, 4.784], [2.798, 5.299, 7.022], [9.824, 1.045, 1.144], [9.371, 9.449, 7.712], [4.936, 2.047, 3.177], [3.071, 1.034, 11.18], [6.878, 6.926, 10.925], [0.014, 3.908, 1.038], [4.019, 7.208, 0.725], [0.765, 7.268, 1.313], [5.195, 1.966, 9.743], [4.635, 7.408, 8.476], [11.031, 0.233, 7.266], [11.189, 5.091, 10.114], [11.189, 2.751, 3.437], [9.321, 6.19, 4.825], [5.954, 5.227, 4.41], [8.232, 4.579, 10.441], [0.193, 10.139, 0.939], [1.448, 0.78, 1.919], [8.656, 3.527, 1.949], [11.233, 8.518, 3.496], [0.025, 4.379, 6.087], [6.72, 6.683, 2.0]], "Zr": [[3.89, 2.96, 8.559], [1.742, 5.163, 5.275], [7.483, 5.512, 0.526], [10.87, 9.73, 9.035], [4.647, 11.545, 10.521], [9.506, 4.694, 6.332], [9.932, 1.265, 8.645], [1.236, 7.438, 3.319], [9.477, 1.763, 2.958]]}}, "structure_relaxed_by_dft": {"cubic_cell_side_angstrom": 11.701, "positions_angstrom": {"La": [[8.15, 11.505, 11.327], [0.611, 3.89, 8.513], [8.857, 11.26, 5.865], [5.24, 5.734, 6.68], [2.139, 8.895, 0.084], [2.172, 7.552, 7.851], [7.158, 3.037, 8.726], [9.339, 6.487, 9.669], [0.601, 10.883, 3.211], [4.598, 2.498, 0.623], [7.3, 7.584, 4.141], [10.483, 8.072, 5.948], [9.928, 3.251, 11.464], [4.012, 9.093, 4.622], [6.059, 11.545, 2.884], [4.475, 6.01, 10.374], [6.007, 8.697, 0.601], [10.215, 8.541, 1.171], [0.722, 0.461, 11.396], [1.291, 5.438, 11.654], [4.537, 5.699, 2.453], [3.719, 1.49, 5.279], [10.27, 4.983, 2.947], [1.922, 11.162, 7.639], [0.038, 1.956, 5.606], [5.502, 9.433, 7.913], [6.794, 3.139, 4.798], [1.609, 2.963, 2.479]], "O": [[4.098, 10.001, 11.61], [3.054, 4.28, 1.202], [1.69, 0.233, 5.227], [7.54, 4.556, 6.846], [2.195, 3.241, 4.75], [10.058, 6.278, 7.526], [6.381, 10.355, 10.058], [9.464, 6.172, 0.933], [5.721, 9.163, 3.002], [8.151, 9.702, 1.093], [10.428, 0.374, 4.294], [11.468, 2.125, 9.853], [10.149, 11.354, 9.998], [5.729, 4.509, 0.485], [0.894, 5.362, 3.336], [2.192, 7.148, 10.147], [5.806, 7.953, 5.902], [2.28, 9.166, 2.998], [5.942, 0.503, 0.529], [2.275, 2.058, 7.616], [4.942, 11.25, 4.89], [3.149, 6.609, 4.172], [5.064, 2.809, 6.735], [7.769, 1.004, 3.904], [1.14, 10.431, 9.803], [0.427, 9.095, 7.539], [10.487, 8.35, 10.443], [0.948, 7.127, 5.493], [10.089, 3.144, 7.698], [8.205, 1.094, 7.494], [3.281, 9.323, 6.873], [8.557, 1.813, 10.137], [2.722, 4.085, 9.802], [4.118, 11.241, 8.577], [5.249, 4.537, 8.749], [8.643, 9.246, 4.872], [9.124, 3.354, 4.776], [2.799, 5.322, 7.02], [9.788, 1.037, 1.152], [9.391, 9.471, 7.704], [4.914, 2.049, 3.165], [3.085, 1.037, 11.152], [6.917, 6.913, 10.938], [0.041, 3.854, 1.022], [4.025, 7.211, 0.732], [0.777, 7.283, 1.314], [5.218, 1.97, 9.778], [4.657, 7.412, 8.498], [11.051, 0.239, 7.28], [11.192, 5.075, 10.125], [11.189, 2.746, 3.425], [9.332, 6.187, 4.819], [5.929, 5.204, 4.427], [8.22, 4.559, 10.452], [0.18, 10.16, 0.939], [1.485, 0.778, 1.913], [8.652, 3.534, 1.938], [11.224, 8.519, 3.495], [0.025, 4.405, 6.082], [6.738, 6.673, 2.009]], "Zr": [[3.89, 2.934, 8.58], [1.74, 5.18, 5.279], [7.504, 5.491, 0.548], [10.874, 9.727, 9.044], [4.674, 11.565, 10.486], [9.502, 4.7, 6.334], [9.936, 1.264, 8.647], [1.234, 7.458, 3.325], [9.46, 1.768, 2.967]]}}, "run_times": ["melt and quench on the learned potential PET-MAD-S 1.6 (with VASP's single points, to correct its pressure), 6 runs (97 to 102 atoms): 4,184 to 13,406 s each on 4 vCPUs (AMD EPYC, Intel Xeon).", "r²SCAN+rVV10 relaxation in VASP, 6 runs (97 to 102 atoms): 330 to 1,332 s each on 16 vCPUs (AMD EPYC, Intel Xeon).", "r²SCAN response to a field in VASP, 4 runs (97 to 102 atoms): 2,437 to 3,925 s each on 16 vCPUs (AMD EPYC, Intel Xeon).", "r²SCAN+rVV10 force constants in VASP, 4 runs (97 to 102 atoms): 724 to 4,516 s each on 16 vCPUs (AMD EPYC).", "r²SCAN+rVV10 elastic constants in VASP, 6 runs (97 to 102 atoms): 1,699 to 5,155 s each on 16 vCPUs (AMD EPYC).", "HSE06 levels in VASP, 4 runs (97 to 102 atoms): 202 to 811 s each on 16 vCPUs (AMD EPYC).", "r²SCAN optical spectrum in VASP, 4 runs (97 to 102 atoms): 666 to 2,130 s each on 16 vCPUs (AMD EPYC, Intel Xeon)."]}